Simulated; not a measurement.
{"formula": "K2PdSe10", "space_group": "Pbam", "property": "the band gap in LAK, TASK, mTASK or HLE17, semilocal stand-ins for a hybrid", "method": {"name": "a meta-GGA made for gaps, starting from the crystal as relaxed in r²SCAN+rVV10", "program": "VASP 6.6.1", "settings": {"functional": "TASK"}, "run_in": "TASK", "in_general": "Each meta-GGA is self-consistent on the ground state's structure and magnetic order, without spin–orbit coupling. Against measured gaps, our mean signed errors for s–p semiconductors and for insulators over 4.5 eV were: TASK +0.1 and −0.5 eV, mTASK +0.4 and +0.5, LAK −0.2 and −2.4, HLE17 −0.3 and −1.7, and r²SCAN −0.6 and −2.5. All were low for oxides with empty d shells, and TASK averaged −0.7 in oxides and fluorides. VASP gives the levels, and our own scripts find the band edges. Any check in GPAW calls Libxc through a wrapper of our own for LAK and HLE17, and makes some of its PAW files afresh."}, "structure": {"cell": {"a": 8.32, "b": 16.477, "c": 10.994}, "sites": [["K", "4g", 0.2234, 0.1222, 0], ["K", "4h", 0.2428, 0.387, 0.5], ["Pd", "4e", 0, 0, 0.2513], ["Se", "4g", 0.1443, 0.409, 0], ["Se", "4h", 0.1758, 0.1779, 0.5], ["Se", "8i", 0.0337, 0.8535, 0.2315], ["Se", "8i", 0.1539, 0.6516, 0.3318], ["Se", "8i", 0.2011, 0.3238, 0.1673], ["Se", "8i", 0.2085, 0.5167, 0.2701]], "relaxed_in": "r²SCAN+rVV10", "starting_structure": "a measured one from the Crystallography Open Database"}, "values": {"band_gap_in_TASK_in_eV": 1.3, "excess_of_the_least_direct_gap_over_the_band_gap_in_TASK_in_eV": 0}, "notes_on_the_results": {"notes": ["Band gap in TASK, by VASP, on the structure that r²SCAN+rVV10 gave: 1.30 eV, direct, at Γ.", "Band gap in r²SCAN+rVV10 itself, by our DFT code in the ground state: 1.00 eV, direct, at Γ."]}, "run_times": {"this_calculation": ["VASP, TASK ground state and band-edge search (52 atoms, 8 k-points): 38 min on 60 vCPUs (Intel Xeon)."]}}